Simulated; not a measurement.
{"formula": "TiSi2", "space_group": "Cmcm", "property": "core-level binding energy in X-ray photoemission", "of": {"line": "Ti 2p3/2"}, "method": {"name": "HSE06 without the valence electrons' spin–orbit coupling, with a core electron lifted to the Fermi level on one atom in a supercell of 54 atoms, and the valence electrons relaxed (ΔSCF)", "program": "dft", "known_error": "In our tests without moments, this calculation in HSE06 missed 25 measured lines of B to Ti by 0.45 eV on average, mostly on the low side."}, "notes": ["The energies are the calculation's own, with no measured line to set their scale. In the supercell, the DFT code's search for a lower state of the electrons was off. Satellites, vibrations and surfaces are left out."], "structure": {"cell": {"a": 3.526, "b": 13.509, "c": 3.567}, "sites": [["Ti", "4c", 0, 0.1032, 0.25], ["Si", "4c", 0, 0.4417, 0.25], ["Si", "4c", 0, 0.7503, 0.25]], "relaxed_in": "r²SCAN", "starting_structure": "a calculated one from the Materials Project"}, "values": {"binding_energy_from_the_fermi_level_eV": 453.88, "counted_from": "the Fermi level"}, "ground_state": {"method": "r²SCAN", "program": "dft", "energy_above_hull_meV_per_atom": 0, "magnetic_order": "none"}, "notes_on_the_results": {"notes": ["The same calculation in plain r²SCAN gives 456.60 eV. Part of that difference is the core's own, and alike in all of the element's crystals."]}, "run_times": {"this_property": ["HSE06 single point (6 atoms, 288 k-points): 42 s on 16 vCPUs (AMD EPYC).", "HSE06 ΔSCF core-level binding energy from a ground state and a spin-polarised core-hole run (54 atoms, 32 k-points): 17 min on 32 vCPUs (AMD EPYC).", "r²SCAN single point (6 atoms, 288 k-points): 4 s on 4 vCPUs (AMD EPYC).", "r²SCAN ΔSCF core-level binding energy from a ground state and a spin-polarised core-hole run (54 atoms, 32 k-points): 1.7 min on 16 vCPUs (AMD EPYC).", "Together these used 10 vCPU-hours."]}}